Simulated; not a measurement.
{"series": "Reductive elimination of H–Me from MH3Me, in the gas", "what_changes": "the central atom, M", "about": "These values are gathered from the members' own records, and the series may have further members that aren't given here. A pair of members is compared in the methods that have both. The methods disagree on it if two put it in opposite orders, each by more than any stated margin, and it's otherwise too close to tell if one is within that margin. Signs are counted likewise. A percentage is null where the mean size is within the margin. Agreement between methods doesn't show that they're right.", "quantities": [{"quantity": "the reaction's enthalpy at 298 K, in kJ/mol", "methods_and_checks": ["Single points, in Gaussian bases, on PBE0-D3(BJ) structures, with shared vibrational and spin–orbit terms. CCSD(T) is in a triple-zeta basis, with MP2's correction to quadruple zeta. A member may never have been made. The check that follows covers only the members that are marked as within it. On 16 measured enthalpies of reductive elimination (of H2, CH4, SiH4 or a halogen, mostly from groups 13 and 14), ωB97M-V is off by a mean of 11 kJ/mol (3.7%), and passes the marks that were set beforehand."], "members": [{"member": "SiH3Me", "note": "It's within the check.", "ωB97M-V": 218.6, "PBE0-D3(BJ)": 233.9, "r²SCAN-D4": 239.8, "ωB97M(2)": 222.6, "CCSD(T)": 218.9}, {"member": "GeH3Me", "ωB97M-V": 124.4, "PBE0-D3(BJ)": 139.1, "r²SCAN-D4": 144.2, "ωB97M(2)": 135.2, "CCSD(T)": 131.0}, {"member": "SnH3Me", "ωB97M-V": 54.6, "PBE0-D3(BJ)": 59.3, "r²SCAN-D4": 60.2, "ωB97M(2)": 57.5, "CCSD(T)": 51.1}], "agreement": {"margin": 4.0, "all methods": {"on_each_member's_sign": {"agree": 3, "disagree": 0}, "on_each_pair's_order": {"agree": 3, "disagree": 0}}, "PBE0-D3(BJ) against ωB97M-V": {"on_each_member's_sign": {"agree": 3, "disagree": 0}, "on_each_pair's_order": {"agree": 3, "disagree": 0}, "mean_difference": 11.6, "mean_absolute_difference_as_percent_of_the_mean_size": 8.7, "mean_absolute_difference_in_changes_between_members_as_percent_of_their_mean_size": 6.5}, "r²SCAN-D4 against ωB97M-V": {"on_each_member's_sign": {"agree": 3, "disagree": 0}, "on_each_pair's_order": {"agree": 3, "disagree": 0}, "mean_difference": 15.5, "mean_absolute_difference_as_percent_of_the_mean_size": 11.7, "mean_absolute_difference_in_changes_between_members_as_percent_of_their_mean_size": 9.5}, "ωB97M(2) against ωB97M-V": {"on_each_member's_sign": {"agree": 3, "disagree": 0}, "on_each_pair's_order": {"agree": 3, "disagree": 0}, "mean_difference": 5.9, "mean_absolute_difference_as_percent_of_the_mean_size": 4.5, "mean_absolute_difference_in_changes_between_members_as_percent_of_their_mean_size": 4.8}, "CCSD(T) against ωB97M-V": {"on_each_member's_sign": {"agree": 3, "disagree": 0}, "on_each_pair's_order": {"agree": 3, "disagree": 0}, "mean_difference": 1.13, "mean_absolute_difference_as_percent_of_the_mean_size": 2.6, "mean_absolute_difference_in_changes_between_members_as_percent_of_their_mean_size": 6.2}}}, {"quantity": "the saddle point's enthalpy over the separate reactants at 298 K, in kJ/mol", "methods_and_checks": ["Single points, in Gaussian bases, on PBE0-D3(BJ) structures, with shared vibrational and spin–orbit terms. CCSD(T) is in a triple-zeta basis, with MP2's correction to quadruple zeta. A member may never have been made. The check that follows covers only the members that are marked as within it. A check on 9 measured activation energies (of β-hydride elimination from alkyls of B, Al and Ga, and of the decay of SiH4, Si2H6 and GeH4) missed its marks, as only 5 gave a saddle in PBE0. With ωB97M-V added for such saddles, 9 of the same cases give one, and ωB97M-V is off by a mean of 10 kJ/mol (6.3%), and most on Si2H6, whose saddle lies under its products. Its changes between like molecules are 83% off, and too few are clear for a verdict."], "members": [{"member": "SiH3Me", "note": "It's within the check.", "ωB97M-V": 301.2, "PBE0-D3(BJ)": 288.0, "r²SCAN-D4": 282.8, "ωB97M(2)": 307.2, "CCSD(T)": 299.4}, {"member": "GeH3Me", "note": "It's within the check.", "ωB97M-V": 255.2, "PBE0-D3(BJ)": 243.6, "r²SCAN-D4": 233.9, "ωB97M(2)": 260.8, "CCSD(T)": 248.3}, {"member": "SnH3Me", "ωB97M-V": 239.5, "PBE0-D3(BJ)": 222.4, "r²SCAN-D4": 210.1, "ωB97M(2)": 239.7, "CCSD(T)": 224.5}], "agreement": {"margin": 4.0, "all methods": {"on_each_member's_sign": {"agree": 3, "disagree": 0}, "on_each_pair's_order": {"agree": 3, "disagree": 0}}, "PBE0-D3(BJ) against ωB97M-V": {"on_each_member's_sign": {"agree": 3, "disagree": 0}, "on_each_pair's_order": {"agree": 3, "disagree": 0}, "mean_difference": -14.0, "mean_absolute_difference_as_percent_of_the_mean_size": 5.3, "mean_absolute_difference_in_changes_between_members_as_percent_of_their_mean_size": 8.9}, "r²SCAN-D4 against ωB97M-V": {"on_each_member's_sign": {"agree": 3, "disagree": 0}, "on_each_pair's_order": {"agree": 3, "disagree": 0}, "mean_difference": -23.0, "mean_absolute_difference_as_percent_of_the_mean_size": 8.7, "mean_absolute_difference_in_changes_between_members_as_percent_of_their_mean_size": 17.8}, "ωB97M(2) against ωB97M-V": {"on_each_member's_sign": {"agree": 3, "disagree": 0}, "on_each_pair's_order": {"agree": 3, "disagree": 0}, "mean_difference": 3.93, "mean_absolute_difference_as_percent_of_the_mean_size": 1.5, "mean_absolute_difference_in_changes_between_members_as_percent_of_their_mean_size": 9.4}, "CCSD(T) against ωB97M-V": {"on_each_member's_sign": {"agree": 3, "disagree": 0}, "on_each_pair's_order": {"agree": 3, "disagree": 0}, "mean_difference": -7.9, "mean_absolute_difference_as_percent_of_the_mean_size": 3.0, "mean_absolute_difference_in_changes_between_members_as_percent_of_their_mean_size": 21.4}}}]}